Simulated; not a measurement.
{"formula": "BaCaZnS3", "space_group": "Cmcm", "property": "band gap under pressure", "method": {"name": "r²SCAN, from cells of slightly less and more volume with the shape and atoms relaxed, at 0 K", "program": "dft", "known_error": "In our tests of r²SCAN on nine mostly stiff crystals without moments, the gap's dE/d ln V was on average 1.0 eV from the measured one and its dE/dP 7 meV per GPa, though a soft crystal's error per GPa can be many times that."}, "notes": ["The remaining notes are on the crystal's structure and ground state.", "The gap in r²SCAN is typically 20 to 30% too narrow, by our tests."], "caution": "Some of these results are doubtful; see the notes after them.", "structure": {"cell": {"a": 4.081, "b": 13.657, "c": 10.604}, "sites": [["Ba", "4c", 0, 0.2538, 0.25], ["Ca", "4a", 0, 0, 0], ["Zn", "4c", 0, 0.5349, 0.25], ["S", "4c", 0, 0.935, 0.25], ["S", "8f", 0, 0.3671, 0.5731]], "relaxed_in": "r²SCAN", "starting_structure": "a calculated one from the Open Quantum Materials Database"}, "values": {"gap_slope_with_pressure_meV_per_GPa": null, "gap_slope_with_log_volume_eV": null, "least_direct_gap_slope_with_log_volume_eV": 0.88, "hydrostatic_bulk_modulus_GPa": 40.7}, "ground_state": {"method": "r²SCAN", "program": "dft", "energy_above_hull_meV_per_atom": 23, "band_gap_eV": 2.56, "magnetic_order": "none"}, "notes_on_the_results": {"notes": ["With 2% less and more volume (steps of 0.02 in ln V), and the shape and atoms relaxed, the pressure changes by +0.86 and −0.77 GPa, which is a bulk modulus of 40.7 GPa. Each 1% of volume changes a by 0.21%, b by 0.33% and c by 0.46%.", "The r²SCAN gap changes by −43 meV when squeezed and by +34 meV when stretched. Those make no single slope. The squeezed side alone gives a dE/d ln V of 2.17 eV and the stretched side 1.69, and neither counts as a result.", "The least direct gap changes by −20 meV when squeezed and by +15 meV when stretched, so its dE/d ln V is 0.88 eV and its dE/dP is −21.5 meV per GPa.", "In this method a strain lowers the structure's energy, so it is mechanically unstable, and these results are for it with its symmetry kept.", "A slope of under 1 eV in the volume is within the method's error, so even its sign is unsure."]}, "run_times": {"this_property": ["r²SCAN relaxation in a fixed cell, 8 runs (12 atoms, 144 k-points): from 9 s (1 step) to 16 s (4 steps) on 16 vCPUs (AMD EPYC), summing to 98 s.", "r²SCAN single point with band energies, 3 runs (12 atoms, 48 k-points, bands at 31 k-points): 14 s each on 4 vCPUs (AMD EPYC), summing to 42 s.", "Together these used 29 vCPU-minutes."]}}